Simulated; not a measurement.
{"formula": "Rb4CaNp3O12", "space_group": "Im-3m", "property": "orbital make-up of the electronic states", "method": {"name": "r²SCAN+U (U = 1 eV on Np), with Löwdin's projections of the states", "program": "dft", "known_error": "We haven't tested it with a U on an f shell, and without a U another choice of orbitals often changes a share by 10 to 60% of itself, and typically moves a centre by 0.1 eV, or by 0.3 for an early metal's d and 0.7 for a metal's p."}, "notes": ["The DFT code projects the states on free atoms' orbitals, made orthogonal by Löwdin's method, and our own script averages over energy, so counts and shares are approximate.", "A shell's centre is the mean energy of the middle 80% of its filled states, over all its element's atoms, and its marks are the means around their 10% and 90% points. Its count includes its share of the bonds, so a formally empty shell has one too.", "What a shell has below the lowest energy that is counted, as in the 2s bands of N, O and F, is left out, so its count can be short.", "Energies are from the valence-band top, and states are counted down to −12 eV, or −17 for Rb 4p. A shell may have gaps between its marks, so its centre is a mean and needn't be a level. Weight in a distant band can pull a mark far out, and the centre too.", "The U lowers the filled states of the shell that it acts on and raises the empty ones, so these figures depend on its size.", "In reality the 5f states of Np are much changed by spin–orbit coupling and by correlation, which are left out, so their figures are only a rough guide.", "The shares of the highest filled and the lowest empty state are means over any states that are degenerate with them. Those within 0.3 eV can differ, since a flatter band nearby can outweigh that state.", "The rest of the states lies in shells that aren't named, such as most elements' outer s, or in no orbital, as between the atoms. Most metals' empty p shells aren't projected on, so their neighbours' counts and shares take in part of that weight.", "The empty d shell of Ca is projected on for the shares, and not for the counts.", "The d shells of Ca and Np are wide enough to take in part of the neighbours' states, so their weight in the filled states can be too high.", "These states are calculated without spin–orbit coupling, which would split Rb 4p.", "The remaining notes are on the crystal's structure and ground state.", "The ground state's moments on neptunium are the spins alone, without the orbital moments that spin–orbit coupling brings. The real moments on neptunium, and their order, may be quite different, or they may vanish.", "With spin–orbit coupling a gap in r²SCAN+U is usually too narrow, so it needn't be nearer the real one than the gap without.", "r²SCAN+U can choose the wrong magnetic order, or give one to a crystal that really has none."], "caution": "The crystal's structure or ground state is in some doubt; see the notes after the results.", "values": {"filled_shells": {"Rb 4p": {"electrons_per_atom": 5.9, "centre_eV": -8.72, "lower_mark_eV": -8.9, "upper_mark_eV": -8.3}, "Np 6d": {"electrons_per_atom": 1.7, "centre_eV": -2.86, "lower_mark_eV": -5.1, "upper_mark_eV": -1.7}, "Np 5f": {"electrons_per_atom": 3.6, "centre_eV": -1.25, "lower_mark_eV": -2.4, "upper_mark_eV": -0.1}, "O 2p": {"electrons_per_atom": 4.7, "centre_eV": -1.84, "lower_mark_eV": -3.3, "upper_mark_eV": -0.3}}, "shares_within_0.3_eV_of_the_valence_band_top_percent": {"O 2p": 58, "Np 5f": 38, "the rest": 4}, "shares_within_0.3_eV_of_the_conduction_band_bottom_percent": {"Np 5f": 91, "O 2p": 6, "Np 6d": 1, "the rest": 2}, "shares_of_the_highest_filled_state_percent": {"O 2p": 83, "Np 5f": 10, "the rest": 6}, "shares_of_the_lowest_empty_state_percent": {"Np 5f": 96, "O 2p": 2, "the rest": 2}}, "structure": {"cell": {"a": 8.621}, "sites": [["Rb", "8c", 0.25, 0.25, 0.25], ["Ca", "2a", 0, 0, 0], ["Np", "6b", 0, 0.5, 0.5], ["O", "12d", 0.25, 0, 0.5], ["O", "12e", 0.2763, 0, 0]], "relaxed_in": "r²SCAN+U (U = 1 eV on Np)", "starting_structure": "a calculated one from the Alexandria database"}, "ground_state": {"method": "r²SCAN+U", "program": "dft", "energy_above_hull_meV_per_atom": 0, "magnetic_order": "antiferromagnetic"}, "notes_on_the_results": {"notes": ["The highest energy at which Rb 4p holds most of the states is −8.52 eV, and the next band begins 4.50 eV above that.", "The remaining notes are on the crystal's structure and ground state.", "The electrons with a U may settle in several states, and this is the lowest that a search found in this cell.", "The ground state's band edges weren't searched for again with spin–orbit coupling, so its gap with that may be too wide."]}, "run_times": {"this_property": ["r²SCAN+U single point with density of states, 2 runs (40 atoms, 3×3×3 k-mesh, 7×7×7 k-mesh for the density of states, spin-polarised): 68 to 89 s each on 16 vCPUs (Intel Xeon).", "Of these, the runs added for the analysis of the shells (methods run: r²SCAN+U) used 24 vCPU-minutes.", "Of these, the runs added for the analysis of the band edges (methods run: r²SCAN+U) used 18 vCPU-minutes.", "A calculation may also rest on runs that weren't added for it."]}}